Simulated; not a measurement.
{"formula": "Y2Zr24O51", "space_group": "Pmm2", "property": "band gap", "method": {"name": "HSE06, without phonons or spin–orbit coupling, but for the values that name the coupling", "program": "dft", "known_error": "In our tests on 150 semiconductors to which it gave 1 to 4 eV, HSE06 missed the measured gap by 0.3 eV on average, and was up to about 1 eV too narrow in ionic ones."}, "notes": ["Whether the gap is direct is left open, since the calculated cell is nearly 13 copies of a smaller one, whose bands it folds together."], "values": {"band_gap_eV": 3.96, "gap_type": null, "least_direct_gap_eV": null, "band_gap_with_spin_orbit_eV": 3.96}, "structure": {"cell": {"a": 3.601, "b": 3.617, "c": 68.058}, "sites": [["Y", "1a", 0, 0, -0.0007], ["Y", "1d", 0.5, 0.5, 0.0451], ["Zr", "1a", 0, 0, 0.0825], ["Zr", "1a", 0, 0, 0.1591], ["Zr", "1a", 0, 0, 0.2358], ["Zr", "1a", 0, 0, 0.3125], ["Zr", "1a", 0, 0, 0.3893], ["Zr", "1a", 0, 0, 0.466], ["Zr", "1a", 0, 0, 0.5428], ["Zr", "1a", 0, 0, 0.6195], ["Zr", "1a", 0, 0, 0.6962], ["Zr", "1a", 0, 0, 0.7729], ["Zr", "1a", 0, 0, 0.8494], ["Zr", "1a", 0, 0, 0.9253], ["Zr", "1d", 0.5, 0.5, 0.1208], ["Zr", "1d", 0.5, 0.5, 0.1975], ["Zr", "1d", 0.5, 0.5, 0.2742], ["Zr", "1d", 0.5, 0.5, 0.351], ["Zr", "1d", 0.5, 0.5, 0.4277], ["Zr", "1d", 0.5, 0.5, 0.5045], ["Zr", "1d", 0.5, 0.5, 0.5812], ["Zr", "1d", 0.5, 0.5, 0.6579], ["Zr", "1d", 0.5, 0.5, 0.7347], ["Zr", "1d", 0.5, 0.5, 0.8113], ["Zr", "1d", 0.5, 0.5, 0.8875], ["Zr", "1d", 0.5, 0.5, 0.9628], ["O", "1b", 0, 0.5, 0.0228], ["O", "1b", 0, 0.5, 0.0672], ["O", "1b", 0, 0.5, 0.1056], ["O", "1b", 0, 0.5, 0.144], ["O", "1b", 0, 0.5, 0.1824], ["O", "1b", 0, 0.5, 0.2208], ["O", "1b", 0, 0.5, 0.2591], ["O", "1b", 0, 0.5, 0.2975], ["O", "1b", 0, 0.5, 0.3359], ["O", "1b", 0, 0.5, 0.3743], ["O", "1b", 0, 0.5, 0.4126], ["O", "1b", 0, 0.5, 0.451], ["O", "1b", 0, 0.5, 0.4894], ["O", "1b", 0, 0.5, 0.5278], ["O", "1b", 0, 0.5, 0.5661], ["O", "1b", 0, 0.5, 0.6045], ["O", "1b", 0, 0.5, 0.6429], ["O", "1b", 0, 0.5, 0.6812], ["O", "1b", 0, 0.5, 0.7195], ["O", "1b", 0, 0.5, 0.7579], ["O", "1b", 0, 0.5, 0.7961], ["O", "1b", 0, 0.5, 0.8341], ["O", "1b", 0, 0.5, 0.8718], ["O", "1b", 0, 0.5, 0.9089], ["O", "1b", 0, 0.5, 0.9453], ["O", "1b", 0, 0.5, 0.9813], ["O", "1c", 0.5, 0, 0.06], ["O", "1c", 0.5, 0, 0.0978], ["O", "1c", 0.5, 0, 0.136], ["O", "1c", 0.5, 0, 0.1743], ["O", "1c", 0.5, 0, 0.2126], ["O", "1c", 0.5, 0, 0.251], ["O", "1c", 0.5, 0, 0.2893], ["O", "1c", 0.5, 0, 0.3277], ["O", "1c", 0.5, 0, 0.3661], ["O", "1c", 0.5, 0, 0.4044], ["O", "1c", 0.5, 0, 0.4428], ["O", "1c", 0.5, 0, 0.4812], ["O", "1c", 0.5, 0, 0.5195], ["O", "1c", 0.5, 0, 0.5579], ["O", "1c", 0.5, 0, 0.5963], ["O", "1c", 0.5, 0, 0.6347], ["O", "1c", 0.5, 0, 0.673], ["O", "1c", 0.5, 0, 0.7114], ["O", "1c", 0.5, 0, 0.7498], ["O", "1c", 0.5, 0, 0.7882], ["O", "1c", 0.5, 0, 0.8266], ["O", "1c", 0.5, 0, 0.8652], ["O", "1c", 0.5, 0, 0.9038], ["O", "1c", 0.5, 0, 0.9428], ["O", "1c", 0.5, 0, 0.9817]], "relaxed_in": "r²SCAN", "starting_structure": "a calculated one from the Materials Project"}, "ground_state": {"method": "r²SCAN", "program": "dft", "energy_above_hull_meV_per_atom": 55, "band_gap_eV": 3.07, "magnetic_order": "none"}, "notes_on_the_results": {"notes": ["Spin–orbit coupling doesn't change the gap in r²SCAN on this structure, and so is taken not to change HSE06's."]}, "run_times": {"this_property": ["HSE06 single point with band energies (77 atoms, 25 k-points, bands at 3 k-points): 2.9 min on 32 vCPUs (Intel Xeon).", "r²SCAN+SOC single point with band energies (77 atoms, 40 k-points, with a search for the band edges over many further k-points): 18 min on 16 vCPUs (AMD EPYC).", "Together these used 6.4 vCPU-hours.", "Of these, the runs added for a study of the band edges with spin–orbit coupling (methods run: r²SCAN+SOC) used 4.8 vCPU-hours.", "A calculation may also rest on runs that weren't added for it."]}}